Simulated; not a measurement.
{"material": "amorphous Si₀.₆P₀.₄O₂.₂ on GaN", "family": "amorphous insulators on GaN and silicon carbide", "design": {"channel": "GaN", "host": "Si", "guest": "P", "share": 0.4, "nitrogen": 0}, "what": "one periodic stack of amorphous Si₀.₆P₀.₄O₂.₂ and GaN(0001), with two interfaces", "formula": "Ga120H18N120O86P14Si21", "method": "Quenched from the melt with the learned potential PET-MAD, and partly relaxed in r²SCAN with the channel's inner planes held. The barriers use this stack's line-up, HSE06 edges for the channel, and dielectric-dependent PBE0 edges for the vibrating glass. The channel is two mirrored halves, whose backs are capped with hydrogen and face each other across a gap.", "check_against_measurements": {"summary": "Barriers for holes were compared with 18 photoemission values from three groups, mostly of simple oxides on GaN. A change of insulator within one group's values was 0.63 eV off, against 1.03 eV for predicting no change, but among the metal oxides alone it was hardly better than predicting no change. Barriers for electrons failed the same check (1.6 eV off, no better than no change), and oxynitrides, the interface's own dipole and the other properties are unchecked.", "properties": {"barrier for holes": {"bar": "missed, with an error in a change of 0.63 eV, where 0.5 was allowed and predicting no change gives 1.03", "least_change_taken_as_resolved": "0.65 eV"}}, "failed": {"barrier for electrons": "an error in a change of 1.63 eV, against a bar of 0.50 and 1.60 for predicting no change"}}, "known_limit": "Against 12 measured cases on GaN and SiC, ten of this method's conduction edges were within about 0.8 eV, as often high as low. MgO's was about 3 eV too low, and that of an oxide of Al and Ti 1.5 eV too high. So a change in the barrier for electrons between insulators was no better than predicting none.", "caveats": ["By our own rule, a cell is partly crystallised if its cations' strongest Bragg peak is over half a perfect crystal's. Glassy ones have 0.15 to 0.4 of it, and some lie between.", "The hybrid's gaps of these glasses can miss those of real films by about 2 eV either way. Silica's is 9.9 eV against a measured 8.9 (Afanas'ev and Stesmans, 2000), and MgO's barriers on GaN are 2.3 eV for holes and 0.1 for electrons, against a measured 1.2 and 2.8 (Supardan and colleagues, 2019)."], "against_photoemission": "This very pair wasn't compared. In the check's SiO₂ on GaN, the barrier for holes is within 0.1 eV of the median of 2 series of measurements (whose values span 1.2 eV). This design may miss by another amount.", "quench_ps": 14.1, "partly_crystallised": false, "strongest_bragg_peak_of_the_cations": 0.23, "barriers_ev": {"electrons": 3.913, "holes": 2.694}, "r2scan_gap_at_one_k_point_ev": 0.007, "largest_force_left_ev_angstrom": 0.068, "structure_from_learned_potential": {"lattice_angstrom": [[9.567, 5.524, 0.0], [-9.567, 5.524, 0.0], [0.0, 0.0, 47.414]], "sites_fractional": [["Ga", 0.997, 0.4954, 0.589], ["Ga", 0.165, 0.8322, 0.5916], ["Ga", 0.9929, 0.9991, 0.5922], ["Ga", 0.1649, 0.3269, 0.5967], ["Ga", 0.3305, 0.6686, 0.591], ["Ga", 0.3299, 0.166, 0.5948], ["Ga", 0.4979, 0.5009, 0.5924], ["Ga", 0.6611, 0.8339, 0.5922], ["Ga", 0.4947, 0.9989, 0.589], ["Ga", 0.6587, 0.328, 0.5942], ["Ga", 0.833, 0.6628, 0.5933], ["Ga", 0.8256, 0.1646, 0.5883], ["N", 0.1646, 0.6658, 0.577], ["N", 0.3271, 0.9974, 0.5775], ["N", 0.1625, 0.1625, 0.5795], ["N", 0.3277, 0.499, 0.5797], ["N", 0.4972, 0.8315, 0.5764], ["N", 0.4959, 0.333, 0.579], ["N", 0.6683, 0.6684, 0.5797], ["N", 0.827, 0.9954, 0.5771], ["N", 0.6605, 0.1668, 0.5771], ["N", 0.8253, 0.4936, 0.5784], ["N", 0.9962, 0.8333, 0.5792], ["N", 0.9994, 0.3302, 0.5777], ["Ga", 0.1673, 0.6673, 0.5366], ["Ga", 0.3318, 0.9999, 0.537], ["Ga", 0.1668, 0.1668, 0.5384], ["Ga", 0.3317, 0.4991, 0.5381], ["Ga", 0.4999, 0.8328, 0.5364], ["Ga", 0.4993, 0.3327, 0.5381], ["Ga", 0.6672, 0.667, 0.538], ["Ga", 0.8325, 0.9985, 0.5367], ["Ga", 0.6658, 0.1675, 0.5366], ["Ga", 0.8311, 0.4986, 0.5375], ["Ga", 0.9994, 0.8336, 0.5377], ["Ga", 0.0015, 0.3333, 0.5371], ["N", 0.0, 0.5, 0.5235], ["N", 0.1667, 0.8333, 0.5235], ["N", 0.0, 0.0, 0.5235], ["N", 0.1667, 0.3333, 0.5235], ["N", 0.3333, 0.6667, 0.5235], ["N", 0.3333, 0.1667, 0.5235], ["N", 0.5, 0.5, 0.5235], ["N", 0.6667, 0.8333, 0.5235], ["N", 0.5, 0.0, 0.5235], ["N", 0.6667, 0.3333, 0.5235], ["N", 0.8333, 0.6667, 0.5235], ["N", 0.8333, 0.1667, 0.5235], ["Ga", 0.0, 0.5, 0.4822], ["Ga", 0.1667, 0.8333, 0.4822], ["Ga", 0.0, 0.0, 0.4822], ["Ga", 0.1667, 0.3333, 0.4822], ["Ga", 0.3333, 0.6667, 0.4822], ["Ga", 0.3333, 0.1667, 0.4822], ["Ga", 0.5, 0.5, 0.4822], ["Ga", 0.6667, 0.8333, 0.4822], ["Ga", 0.5, 0.0, 0.4822], ["Ga", 0.6667, 0.3333, 0.4822], ["Ga", 0.8333, 0.6667, 0.4822], ["Ga", 0.8333, 0.1667, 0.4822], ["N", 0.1667, 0.6667, 0.4687], ["N", 0.3333, 1.0, 0.4687], ["N", 0.1667, 0.1667, 0.4687], ["N", 0.3333, 0.5, 0.4687], ["N", 0.5, 0.8333, 0.4687], ["N", 0.5, 0.3333, 0.4687], ["N", 0.6667, 0.6667, 0.4687], ["N", 0.8333, 1.0, 0.4687], ["N", 0.6667, 0.1667, 0.4687], ["N", 0.8333, 0.5, 0.4687], ["N", 0.0, 0.8333, 0.4687], ["N", 1.0, 0.3333, 0.4687], ["Ga", 0.1667, 0.6667, 0.4274], ["Ga", 0.3333, 1.0, 0.4274], ["Ga", 0.1667, 0.1667, 0.4274], ["Ga", 0.3333, 0.5, 0.4274], ["Ga", 0.5, 0.8333, 0.4274], ["Ga", 0.5, 0.3333, 0.4274], ["Ga", 0.6667, 0.6667, 0.4274], ["Ga", 0.8333, 1.0, 0.4274], ["Ga", 0.6667, 0.1667, 0.4274], ["Ga", 0.8333, 0.5, 0.4274], ["Ga", 0.0, 0.8333, 0.4274], ["Ga", 1.0, 0.3333, 0.4274], ["N", 0.0, 0.5, 0.4139], ["N", 0.1667, 0.8333, 0.4139], ["N", 0.0, 0.0, 0.4139], ["N", 0.1667, 0.3333, 0.4139], ["N", 0.3333, 0.6667, 0.4139], ["N", 0.3333, 0.1667, 0.4139], ["N", 0.5, 0.5, 0.4139], ["N", 0.6667, 0.8333, 0.4139], ["N", 0.5, 0.0, 0.4139], ["N", 0.6667, 0.3333, 0.4139], ["N", 0.8333, 0.6667, 0.4139], ["N", 0.8333, 0.1667, 0.4139], ["Ga", 0.0, 0.5, 0.3727], ["Ga", 0.1667, 0.8333, 0.3727], ["Ga", 0.0, 0.0, 0.3727], ["Ga", 0.1667, 0.3333, 0.3727], ["Ga", 0.3333, 0.6667, 0.3727], ["Ga", 0.3333, 0.1667, 0.3727], ["Ga", 0.5, 0.5, 0.3727], ["Ga", 0.6667, 0.8333, 0.3727], ["Ga", 0.5, 0.0, 0.3727], ["Ga", 0.6667, 0.3333, 0.3727], ["Ga", 0.8333, 0.6667, 0.3727], ["Ga", 0.8333, 0.1667, 0.3727], ["N", 0.1667, 0.6667, 0.3592], ["N", 0.3333, 1.0, 0.3592], ["N", 0.1667, 0.1667, 0.3592], ["N", 0.3333, 0.5, 0.3592], ["N", 0.5, 0.8333, 0.3592], ["N", 0.5, 0.3333, 0.3592], ["N", 0.6667, 0.6667, 0.3592], ["N", 0.8333, 1.0, 0.3592], ["N", 0.6667, 0.1667, 0.3592], ["N", 0.8333, 0.5, 0.3592], ["N", 0.0, 0.8333, 0.3592], ["N", 1.0, 0.3333, 0.3592], ["H", 0.3333, 1.0, 0.3376], ["H", 0.1667, 0.1667, 0.3376], ["H", 0.3333, 0.5, 0.3376], ["H", 0.5, 0.8333, 0.3376], ["H", 0.6667, 0.6667, 0.3376], ["H", 0.6667, 0.1667, 0.3376], ["H", 0.8333, 0.5, 0.3376], ["H", 0.0, 0.8333, 0.3376], ["H", 1.0, 0.3333, 0.3376], ["Ga", 0.9952, 0.4984, 0.001], ["Ga", 0.18, 0.8297, 0.9971], ["Ga", 0.0107, 0.0024, 0.9948], ["Ga", 0.165, 0.34, 0.0001], ["Ga", 0.3135, 0.6464, 0.9962], ["Ga", 0.3419, 0.1844, 0.9987], ["Ga", 0.5049, 0.5089, 0.0041], ["Ga", 0.6732, 0.8395, 0.0002], ["Ga", 0.5058, 0.0005, 0.0041], ["Ga", 0.6699, 0.3342, 0.0009], ["Ga", 0.8332, 0.669, 0.0001], ["Ga", 0.8584, 0.175, 0.9982], ["N", 0.1637, 0.6635, 0.014], ["N", 0.339, 0.0081, 0.0108], ["N", 0.1696, 0.1703, 0.0118], ["N", 0.3375, 0.5016, 0.0157], ["N", 0.4938, 0.8257, 0.0111], ["N", 0.5073, 0.341, 0.0154], ["N", 0.6754, 0.6774, 0.0156], ["N", 0.8468, 0.0043, 0.0128], ["N", 0.6782, 0.1655, 0.0119], ["N", 0.8317, 0.5029, 0.0137], ["N", 0.0102, 0.8335, 0.0104], ["N", 0.0022, 0.341, 0.017], ["Ga", 0.1665, 0.6657, 0.0545], ["Ga", 0.3324, 0.0011, 0.0541], ["Ga", 0.166, 0.1671, 0.0534], ["Ga", 0.3328, 0.5002, 0.0554], ["Ga", 0.4984, 0.8295, 0.0539], ["Ga", 0.5005, 0.3341, 0.0555], ["Ga", 0.6685, 0.6684, 0.0557], ["Ga", 0.8367, 0.0016, 0.0537], ["Ga", 0.6704, 0.1677, 0.0544], ["Ga", 0.8338, 0.5009, 0.0547], ["Ga", 0.0017, 0.8341, 0.053], ["Ga", 0.0004, 0.3342, 0.056], ["N", 0.0, 0.5, 0.0683], ["N", 0.1667, 0.8333, 0.0683], ["N", 0.0, 0.0, 0.0683], ["N", 0.1667, 0.3333, 0.0683], ["N", 0.3333, 0.6667, 0.0683], ["N", 0.3333, 0.1667, 0.0683], ["N", 0.5, 0.5, 0.0683], ["N", 0.6667, 0.8333, 0.0683], ["N", 0.5, 0.0, 0.0683], ["N", 0.6667, 0.3333, 0.0683], ["N", 0.8333, 0.6667, 0.0683], ["N", 0.8333, 0.1667, 0.0683], ["Ga", 0.0, 0.5, 0.1096], ["Ga", 0.1667, 0.8333, 0.1096], ["Ga", 0.0, 0.0, 0.1096], ["Ga", 0.1667, 0.3333, 0.1096], ["Ga", 0.3333, 0.6667, 0.1096], ["Ga", 0.3333, 0.1667, 0.1096], ["Ga", 0.5, 0.5, 0.1096], ["Ga", 0.6667, 0.8333, 0.1096], ["Ga", 0.5, 0.0, 0.1096], ["Ga", 0.6667, 0.3333, 0.1096], ["Ga", 0.8333, 0.6667, 0.1096], ["Ga", 0.8333, 0.1667, 0.1096], ["N", 0.1667, 0.6667, 0.1231], ["N", 0.3333, 1.0, 0.1231], ["N", 0.1667, 0.1667, 0.1231], ["N", 0.3333, 0.5, 0.1231], ["N", 0.5, 0.8333, 0.1231], ["N", 0.5, 0.3333, 0.1231], ["N", 0.6667, 0.6667, 0.1231], ["N", 0.8333, 1.0, 0.1231], ["N", 0.6667, 0.1667, 0.1231], ["N", 0.8333, 0.5, 0.1231], ["N", 0.0, 0.8333, 0.1231], ["N", 1.0, 0.3333, 0.1231], ["Ga", 0.1667, 0.6667, 0.1643], ["Ga", 0.3333, 1.0, 0.1643], ["Ga", 0.1667, 0.1667, 0.1643], ["Ga", 0.3333, 0.5, 0.1643], ["Ga", 0.5, 0.8333, 0.1643], ["Ga", 0.5, 0.3333, 0.1643], ["Ga", 0.6667, 0.6667, 0.1643], ["Ga", 0.8333, 1.0, 0.1643], ["Ga", 0.6667, 0.1667, 0.1643], ["Ga", 0.8333, 0.5, 0.1643], ["Ga", 0.0, 0.8333, 0.1643], ["Ga", 1.0, 0.3333, 0.1643], ["N", 0.0, 0.5, 0.1778], ["N", 0.1667, 0.8333, 0.1778], ["N", 0.0, 0.0, 0.1778], ["N", 0.1667, 0.3333, 0.1778], ["N", 0.3333, 0.6667, 0.1778], ["N", 0.3333, 0.1667, 0.1778], ["N", 0.5, 0.5, 0.1778], ["N", 0.6667, 0.8333, 0.1778], ["N", 0.5, 0.0, 0.1778], ["N", 0.6667, 0.3333, 0.1778], ["N", 0.8333, 0.6667, 0.1778], ["N", 0.8333, 0.1667, 0.1778], ["Ga", 0.0, 0.5, 0.2191], ["Ga", 0.1667, 0.8333, 0.2191], ["Ga", 0.0, 0.0, 0.2191], ["Ga", 0.1667, 0.3333, 0.2191], ["Ga", 0.3333, 0.6667, 0.2191], ["Ga", 0.3333, 0.1667, 0.2191], ["Ga", 0.5, 0.5, 0.2191], ["Ga", 0.6667, 0.8333, 0.2191], ["Ga", 0.5, 0.0, 0.2191], ["Ga", 0.6667, 0.3333, 0.2191], ["Ga", 0.8333, 0.6667, 0.2191], ["Ga", 0.8333, 0.1667, 0.2191], ["N", 0.1667, 0.6667, 0.2326], ["N", 0.3333, 1.0, 0.2326], ["N", 0.1667, 0.1667, 0.2326], ["N", 0.3333, 0.5, 0.2326], ["N", 0.5, 0.8333, 0.2326], ["N", 0.5, 0.3333, 0.2326], ["N", 0.6667, 0.6667, 0.2326], ["N", 0.8333, 1.0, 0.2326], ["N", 0.6667, 0.1667, 0.2326], ["N", 0.8333, 0.5, 0.2326], ["N", 0.0, 0.8333, 0.2326], ["N", 1.0, 0.3333, 0.2326], ["H", 0.3333, 1.0, 0.2541], ["H", 0.1667, 0.1667, 0.2541], ["H", 0.3333, 0.5, 0.2541], ["H", 0.5, 0.8333, 0.2541], ["H", 0.6667, 0.6667, 0.2541], ["H", 0.6667, 0.1667, 0.2541], ["H", 0.8333, 0.5, 0.2541], ["H", 0.0, 0.8333, 0.2541], ["H", 1.0, 0.3333, 0.2541], ["O", 0.4724, 0.7989, 0.9382], ["P", 0.6418, 0.608, 0.9471], ["O", 0.4116, 0.711, 0.7463], ["O", 0.9618, 0.5686, 0.7679], ["O", 0.3539, 0.1133, 0.6298], ["O", 0.1355, 0.6279, 0.8097], ["O", 0.9829, 0.1147, 0.8377], ["O", 0.7807, 0.6516, 0.9619], ["O", 0.4105, 0.1042, 0.8716], ["O", 0.5621, 0.6318, 0.8163], ["O", 0.2554, 0.1787, 0.7712], ["O", 0.7109, 0.9629, 0.9095], ["Si", 0.0386, 0.2464, 0.898], ["Si", 0.5171, 0.3107, 0.9454], ["O", 0.7641, 0.1765, 0.9378], ["O", 0.1662, 0.5197, 0.7623], ["O", 0.9603, 0.8433, 0.9083], ["O", 0.5879, 0.4701, 0.9315], ["P", 0.0083, 0.6501, 0.6395], ["P", 0.0707, 0.5006, 0.8329], ["O", 0.9564, 0.4502, 0.7202], ["Si", 0.3309, 0.7928, 0.735], ["O", 0.0426, 0.9677, 0.8024], ["Si", 0.9406, 0.961, 0.8283], ["O", 0.712, 0.9029, 0.964], ["O", 0.2255, 0.706, 0.7099], ["Si", 0.1254, 0.6301, 0.7756], ["Si", 0.3121, 0.5427, 0.7496], ["P", 0.9395, 0.1433, 0.6396], ["O", 0.6289, 0.2906, 0.6319], ["O", 0.9007, 0.1011, 0.7213], ["O", 0.9733, 0.3325, 0.8323], ["P", 0.2183, 0.4166, 0.6901], ["O", 0.2349, 0.785, 0.7625], ["O", 0.4956, 0.9706, 0.6271], ["O", 0.1387, 0.2986, 0.8714], ["O", 0.9243, 0.5105, 0.8328], ["O", 0.97, 0.4624, 0.9629], ["O", 0.0074, 0.521, 0.6271], ["Si", 0.5218, 0.0002, 0.6915], ["O", 0.486, 0.2283, 0.9167], ["O", 0.7742, 0.8727, 0.8179], ["O", 0.0191, 0.6376, 0.6712], ["O", 0.2658, 0.7877, 0.9652], ["P", 0.8048, 0.0313, 0.6944], ["O", 0.1256, 0.8044, 0.8748], ["O", 0.5322, 0.8349, 0.8201], ["O", 0.9098, 0.1375, 0.6717], ["O", 0.1306, 0.4858, 0.6832], ["O", 0.95, 0.8662, 0.8529], ["P", 0.7483, 0.1205, 0.909], ["P", 0.6292, 0.7799, 0.8324], ["O", 0.0009, 0.2344, 0.9694], ["Si", 0.6357, 0.8494, 0.9343], ["O", 0.4813, 0.8598, 0.6718], ["O", 0.0068, 0.969, 0.7468], ["P", 0.5476, 0.4894, 0.8288], ["Si", 0.3219, 0.3246, 0.7898], ["O", 0.3739, 0.2601, 0.9631], ["O", 0.8737, 0.6519, 0.6313], ["O", 0.3798, 0.9656, 0.9221], ["O", 0.1586, 0.2656, 0.6896], ["Si", 0.4859, 0.2046, 0.6498], ["O", 0.3506, 0.4869, 0.6675], ["Si", 0.9665, 0.7772, 0.8778], ["O", 0.3051, 0.3265, 0.6246], ["Si", 0.7924, 0.4893, 0.8503], ["O", 0.634, 0.3062, 0.9641], ["P", 0.8892, 0.0142, 0.749], ["P", 0.8914, 0.5326, 0.7371], ["O", 0.7458, 0.9109, 0.7559], ["Si", 0.0906, 0.0672, 0.7749], ["Si", 0.0682, 0.5886, 0.7], ["O", 0.8068, 0.1317, 0.6265], ["O", 0.5619, 0.0564, 0.8384], ["O", 0.1355, 0.7884, 0.6296], ["O", 0.5263, 0.5879, 0.968], ["O", 0.0632, 0.2841, 0.6319], ["O", 0.364, 0.8188, 0.8588], ["O", 0.206, 0.2693, 0.8142], ["O", 0.0508, 0.9764, 0.9581], ["O", 0.4788, 0.4438, 0.8561], ["O", 0.2421, 0.704, 0.9087], ["Si", 0.1038, 0.2915, 0.8368], ["O", 0.6905, 0.075, 0.6972], ["O", 0.7572, 0.8846, 0.6897], ["Si", 0.3646, 0.0834, 0.9046], ["O", 0.628, 0.1139, 0.8914], ["O", 0.632, 0.7703, 0.863], ["O", 0.4402, 0.9439, 0.7213], ["O", 0.3575, 0.7057, 0.6299], ["O", 0.8503, 0.6095, 0.8752], ["O", 0.2125, 0.0569, 0.911], ["Si", 0.0571, 0.9942, 0.9241], ["Si", 0.5747, 0.1617, 0.8638], ["O", 0.0837, 0.3741, 0.9203], ["O", 0.4545, 0.3265, 0.6648], ["O", 0.7398, 0.462, 0.7396], ["O", 0.2108, 0.481, 0.9699], ["O", 0.3, 0.4823, 0.718], ["O", 0.9632, 0.0224, 0.6306], ["O", 0.3558, 0.4553, 0.7699], ["O", 0.7035, 0.5259, 0.8276], ["O", 0.6542, 0.7155, 0.9251], ["O", 0.5329, 0.5326, 0.6315], ["P", 0.4089, 0.4156, 0.6475], ["O", 0.8758, 0.1988, 0.889], ["Si", 0.2151, 0.7255, 0.8757], ["Si", 0.3343, 0.8122, 0.9333], ["Si", 0.0568, 0.3882, 0.953], ["O", 0.0167, 0.1094, 0.9146], ["O", 0.1154, 0.5704, 0.8637], ["O", 0.2011, 0.4732, 0.83], ["O", 0.6202, 0.8322, 0.631], ["P", 0.4342, 0.9011, 0.8288], ["O", 0.4761, 0.3797, 0.8043], ["P", 0.4897, 0.8397, 0.6395], ["O", 0.9817, 0.1332, 0.7716], ["O", 0.4932, 0.1137, 0.6764], ["O", 0.6836, 0.3264, 0.8596], ["O", 0.9835, 0.6676, 0.7198]]}, "structure_after_r2scan": {"lattice_angstrom": [[9.567, 5.524, 0.0], [-9.567, 5.524, 0.0], [0.0, 0.0, 47.414]], "sites_fractional": [["Ga", 0.998, 0.4943, 0.5886], ["Ga", 0.1655, 0.8312, 0.5915], ["Ga", 0.9938, 0.9987, 0.592], ["Ga", 0.167, 0.3268, 0.5965], ["Ga", 0.3315, 0.6676, 0.5908], ["Ga", 0.3314, 0.1649, 0.5947], ["Ga", 0.4992, 0.5002, 0.5925], ["Ga", 0.6624, 0.8328, 0.5917], ["Ga", 0.496, 0.9975, 0.5889], ["Ga", 0.6597, 0.3266, 0.5939], ["Ga", 0.834, 0.6617, 0.5931], ["Ga", 0.8268, 0.1641, 0.5882], ["N", 0.1656, 0.6652, 0.577], ["N", 0.3282, 0.9961, 0.5776], ["N", 0.164, 0.1621, 0.5796], ["N", 0.3291, 0.4983, 0.5797], ["N", 0.4979, 0.8303, 0.5762], ["N", 0.4966, 0.3321, 0.5791], ["N", 0.6691, 0.6672, 0.5797], ["N", 0.8279, 0.9948, 0.577], ["N", 0.6613, 0.1654, 0.5771], ["N", 0.826, 0.4927, 0.5784], ["N", 0.9969, 0.8327, 0.5793], ["N", 0.0002, 0.3292, 0.5775], ["Ga", 0.1675, 0.6673, 0.5365], ["Ga", 0.332, 0.9998, 0.537], ["Ga", 0.1669, 0.1667, 0.5382], ["Ga", 0.3319, 0.499, 0.5381], ["Ga", 0.4999, 0.8327, 0.5362], ["Ga", 0.4994, 0.3327, 0.538], ["Ga", 0.6673, 0.6668, 0.5379], ["Ga", 0.8325, 0.9985, 0.5366], ["Ga", 0.6659, 0.1674, 0.5365], ["Ga", 0.8311, 0.4985, 0.5374], ["Ga", 0.9994, 0.8335, 0.5377], ["Ga", 0.0014, 0.333, 0.5369], ["N", 0.0, 0.5, 0.5235], ["N", 0.1667, 0.8333, 0.5235], ["N", 0.0, 0.0, 0.5235], ["N", 0.1667, 0.3333, 0.5235], ["N", 0.3333, 0.6667, 0.5235], ["N", 0.3333, 0.1667, 0.5235], ["N", 0.5, 0.5, 0.5235], ["N", 0.6667, 0.8333, 0.5235], ["N", 0.5, 0.0, 0.5235], ["N", 0.6667, 0.3333, 0.5235], ["N", 0.8333, 0.6667, 0.5235], ["N", 0.8333, 0.1667, 0.5235], ["Ga", 0.0, 0.5, 0.4822], ["Ga", 0.1667, 0.8333, 0.4822], ["Ga", 0.0, 0.0, 0.4822], ["Ga", 0.1667, 0.3333, 0.4822], ["Ga", 0.3333, 0.6667, 0.4822], ["Ga", 0.3333, 0.1667, 0.4822], ["Ga", 0.5, 0.5, 0.4822], ["Ga", 0.6667, 0.8333, 0.4822], ["Ga", 0.5, 0.0, 0.4822], ["Ga", 0.6667, 0.3333, 0.4822], ["Ga", 0.8333, 0.6667, 0.4822], ["Ga", 0.8333, 0.1667, 0.4822], ["N", 0.1667, 0.6667, 0.4687], ["N", 0.3333, 1.0, 0.4687], ["N", 0.1667, 0.1667, 0.4687], ["N", 0.3333, 0.5, 0.4687], ["N", 0.5, 0.8333, 0.4687], ["N", 0.5, 0.3333, 0.4687], ["N", 0.6667, 0.6667, 0.4687], ["N", 0.8333, 1.0, 0.4687], ["N", 0.6667, 0.1667, 0.4687], ["N", 0.8333, 0.5, 0.4687], ["N", 0.0, 0.8333, 0.4687], ["N", 1.0, 0.3333, 0.4687], ["Ga", 0.1667, 0.6667, 0.4274], ["Ga", 0.3333, 1.0, 0.4274], ["Ga", 0.1667, 0.1667, 0.4274], ["Ga", 0.3333, 0.5, 0.4274], ["Ga", 0.5, 0.8333, 0.4274], ["Ga", 0.5, 0.3333, 0.4274], ["Ga", 0.6667, 0.6667, 0.4274], ["Ga", 0.8333, 1.0, 0.4274], ["Ga", 0.6667, 0.1667, 0.4274], ["Ga", 0.8333, 0.5, 0.4274], ["Ga", 0.0, 0.8333, 0.4274], ["Ga", 1.0, 0.3333, 0.4274], ["N", 0.0, 0.5, 0.4139], ["N", 0.1667, 0.8333, 0.4139], ["N", 0.0, 0.0, 0.4139], ["N", 0.1667, 0.3333, 0.4139], ["N", 0.3333, 0.6667, 0.4139], ["N", 0.3333, 0.1667, 0.4139], ["N", 0.5, 0.5, 0.4139], ["N", 0.6667, 0.8333, 0.4139], ["N", 0.5, 0.0, 0.4139], ["N", 0.6667, 0.3333, 0.4139], ["N", 0.8333, 0.6667, 0.4139], ["N", 0.8333, 0.1667, 0.4139], ["Ga", 0.0, 0.5, 0.3727], ["Ga", 0.1667, 0.8333, 0.3727], ["Ga", 0.0, 0.0, 0.3727], ["Ga", 0.1667, 0.3333, 0.3727], ["Ga", 0.3333, 0.6667, 0.3727], ["Ga", 0.3333, 0.1667, 0.3727], ["Ga", 0.5, 0.5, 0.3727], ["Ga", 0.6667, 0.8333, 0.3727], ["Ga", 0.5, 0.0, 0.3727], ["Ga", 0.6667, 0.3333, 0.3727], ["Ga", 0.8333, 0.6667, 0.3727], ["Ga", 0.8333, 0.1667, 0.3727], ["N", 0.1667, 0.6667, 0.3592], ["N", 0.3333, 1.0, 0.3592], ["N", 0.1667, 0.1667, 0.3592], ["N", 0.3333, 0.5, 0.3592], ["N", 0.5, 0.8333, 0.3592], ["N", 0.5, 0.3333, 0.3592], ["N", 0.6667, 0.6667, 0.3592], ["N", 0.8333, 1.0, 0.3592], ["N", 0.6667, 0.1667, 0.3592], ["N", 0.8333, 0.5, 0.3592], ["N", 0.0, 0.8333, 0.3592], ["N", 1.0, 0.3333, 0.3592], ["H", 0.3333, 1.0, 0.3376], ["H", 0.1667, 0.1667, 0.3376], ["H", 0.3333, 0.5, 0.3376], ["H", 0.5, 0.8333, 0.3376], ["H", 0.6667, 0.6667, 0.3376], ["H", 0.6667, 0.1667, 0.3376], ["H", 0.8333, 0.5, 0.3376], ["H", 0.0, 0.8333, 0.3376], ["H", 1.0, 0.3333, 0.3376], ["Ga", 0.9947, 0.5, 0.0007], ["Ga", 0.177, 0.8319, 0.9974], ["Ga", 0.0094, 0.0017, 0.9957], ["Ga", 0.1635, 0.3382, 0.0003], ["Ga", 0.315, 0.6435, 0.9984], ["Ga", 0.3402, 0.1844, 0.9992], ["Ga", 0.5039, 0.5078, 0.0043], ["Ga", 0.6709, 0.8399, 0.0006], ["Ga", 0.5037, 0.0004, 0.0041], ["Ga", 0.6674, 0.3323, 0.0002], ["Ga", 0.8305, 0.6691, 0.9999], ["Ga", 0.8572, 0.1755, 0.9979], ["N", 0.1646, 0.6651, 0.0138], ["N", 0.3379, 0.0091, 0.0113], ["N", 0.1678, 0.1694, 0.0123], ["N", 0.3359, 0.498, 0.0162], ["N", 0.4914, 0.8252, 0.0116], ["N", 0.5072, 0.3409, 0.0154], ["N", 0.6736, 0.6774, 0.0156], ["N", 0.845, 0.0047, 0.0126], ["N", 0.6771, 0.1656, 0.0117], ["N", 0.8297, 0.5025, 0.0131], ["N", 0.007, 0.8324, 0.0108], ["N", 0.0013, 0.342, 0.0168], ["Ga", 0.1662, 0.6659, 0.0545], ["Ga", 0.3323, 0.0013, 0.0542], ["Ga", 0.1659, 0.167, 0.0537], ["Ga", 0.3327, 0.4995, 0.0559], ["Ga", 0.4981, 0.8299, 0.0542], ["Ga", 0.5006, 0.3341, 0.0555], ["Ga", 0.6684, 0.6685, 0.0557], ["Ga", 0.8366, 0.0019, 0.0537], ["Ga", 0.6705, 0.168, 0.0543], ["Ga", 0.8333, 0.5007, 0.0544], ["Ga", 0.001, 0.8336, 0.0532], ["Ga", 0.0002, 0.3344, 0.0559], ["N", 0.0, 0.5, 0.0683], ["N", 0.1667, 0.8333, 0.0683], ["N", 0.0, 0.0, 0.0683], ["N", 0.1667, 0.3333, 0.0683], ["N", 0.3333, 0.6667, 0.0683], ["N", 0.3333, 0.1667, 0.0683], ["N", 0.5, 0.5, 0.0683], ["N", 0.6667, 0.8333, 0.0683], ["N", 0.5, 0.0, 0.0683], ["N", 0.6667, 0.3333, 0.0683], ["N", 0.8333, 0.6667, 0.0683], ["N", 0.8333, 0.1667, 0.0683], ["Ga", 0.0, 0.5, 0.1096], ["Ga", 0.1667, 0.8333, 0.1096], ["Ga", 0.0, 0.0, 0.1096], ["Ga", 0.1667, 0.3333, 0.1096], ["Ga", 0.3333, 0.6667, 0.1096], ["Ga", 0.3333, 0.1667, 0.1096], ["Ga", 0.5, 0.5, 0.1096], ["Ga", 0.6667, 0.8333, 0.1096], ["Ga", 0.5, 0.0, 0.1096], ["Ga", 0.6667, 0.3333, 0.1096], ["Ga", 0.8333, 0.6667, 0.1096], ["Ga", 0.8333, 0.1667, 0.1096], ["N", 0.1667, 0.6667, 0.1231], ["N", 0.3333, 1.0, 0.1231], ["N", 0.1667, 0.1667, 0.1231], ["N", 0.3333, 0.5, 0.1231], ["N", 0.5, 0.8333, 0.1231], ["N", 0.5, 0.3333, 0.1231], ["N", 0.6667, 0.6667, 0.1231], ["N", 0.8333, 1.0, 0.1231], ["N", 0.6667, 0.1667, 0.1231], ["N", 0.8333, 0.5, 0.1231], ["N", 0.0, 0.8333, 0.1231], ["N", 1.0, 0.3333, 0.1231], ["Ga", 0.1667, 0.6667, 0.1643], ["Ga", 0.3333, 1.0, 0.1643], ["Ga", 0.1667, 0.1667, 0.1643], ["Ga", 0.3333, 0.5, 0.1643], ["Ga", 0.5, 0.8333, 0.1643], ["Ga", 0.5, 0.3333, 0.1643], ["Ga", 0.6667, 0.6667, 0.1643], ["Ga", 0.8333, 1.0, 0.1643], ["Ga", 0.6667, 0.1667, 0.1643], ["Ga", 0.8333, 0.5, 0.1643], ["Ga", 0.0, 0.8333, 0.1643], ["Ga", 1.0, 0.3333, 0.1643], ["N", 0.0, 0.5, 0.1778], ["N", 0.1667, 0.8333, 0.1778], ["N", 0.0, 0.0, 0.1778], ["N", 0.1667, 0.3333, 0.1778], ["N", 0.3333, 0.6667, 0.1778], ["N", 0.3333, 0.1667, 0.1778], ["N", 0.5, 0.5, 0.1778], ["N", 0.6667, 0.8333, 0.1778], ["N", 0.5, 0.0, 0.1778], ["N", 0.6667, 0.3333, 0.1778], ["N", 0.8333, 0.6667, 0.1778], ["N", 0.8333, 0.1667, 0.1778], ["Ga", 0.0, 0.5, 0.2191], ["Ga", 0.1667, 0.8333, 0.2191], ["Ga", 0.0, 0.0, 0.2191], ["Ga", 0.1667, 0.3333, 0.2191], ["Ga", 0.3333, 0.6667, 0.2191], ["Ga", 0.3333, 0.1667, 0.2191], ["Ga", 0.5, 0.5, 0.2191], ["Ga", 0.6667, 0.8333, 0.2191], ["Ga", 0.5, 0.0, 0.2191], ["Ga", 0.6667, 0.3333, 0.2191], ["Ga", 0.8333, 0.6667, 0.2191], ["Ga", 0.8333, 0.1667, 0.2191], ["N", 0.1667, 0.6667, 0.2326], ["N", 0.3333, 1.0, 0.2326], ["N", 0.1667, 0.1667, 0.2326], ["N", 0.3333, 0.5, 0.2326], ["N", 0.5, 0.8333, 0.2326], ["N", 0.5, 0.3333, 0.2326], ["N", 0.6667, 0.6667, 0.2326], ["N", 0.8333, 1.0, 0.2326], ["N", 0.6667, 0.1667, 0.2326], ["N", 0.8333, 0.5, 0.2326], ["N", 0.0, 0.8333, 0.2326], ["N", 1.0, 0.3333, 0.2326], ["H", 0.3333, 1.0, 0.2541], ["H", 0.1667, 0.1667, 0.2541], ["H", 0.3333, 0.5, 0.2541], ["H", 0.5, 0.8333, 0.2541], ["H", 0.6667, 0.6667, 0.2541], ["H", 0.6667, 0.1667, 0.2541], ["H", 0.8333, 0.5, 0.2541], ["H", 0.0, 0.8333, 0.2541], ["H", 1.0, 0.3333, 0.2541], ["O", 0.4544, 0.7948, 0.9385], ["P", 0.6349, 0.6088, 0.9472], ["O", 0.4098, 0.6941, 0.7458], ["O", 0.9648, 0.573, 0.7669], ["O", 0.3542, 0.1121, 0.63], ["O", 0.1296, 0.6213, 0.8097], ["O", 0.9522, 0.1074, 0.8379], ["O", 0.7756, 0.6564, 0.9614], ["O", 0.4044, 0.1073, 0.8711], ["O", 0.5371, 0.6197, 0.8186], ["O", 0.241, 0.1625, 0.7745], ["O", 0.6909, 0.9618, 0.9101], ["Si", 0.0277, 0.2409, 0.8997], ["Si", 0.5059, 0.312, 0.9456], ["O", 0.7588, 0.1725, 0.941], ["O", 0.1609, 0.5092, 0.7626], ["O", 0.9465, 0.8351, 0.9101], ["O", 0.5842, 0.4715, 0.9314], ["P", 0.0099, 0.6472, 0.6392], ["P", 0.0585, 0.4995, 0.8333], ["O", 0.9538, 0.4552, 0.7195], ["Si", 0.336, 0.7832, 0.7349], ["O", 0.0198, 0.9597, 0.8052], ["Si", 0.9147, 0.953, 0.8302], ["O", 0.6967, 0.8991, 0.9642], ["O", 0.2302, 0.697, 0.7096], ["Si", 0.1263, 0.6242, 0.7755], ["Si", 0.3055, 0.527, 0.75], ["P", 0.9407, 0.1439, 0.6394], ["O", 0.6287, 0.2862, 0.6317], ["O", 0.906, 0.0997, 0.7209], ["O", 0.9608, 0.3332, 0.8305], ["P", 0.2198, 0.4083, 0.6895], ["O", 0.2409, 0.7768, 0.7625], ["O", 0.4957, 0.9679, 0.627], ["O", 0.119, 0.2846, 0.8716], ["O", 0.9164, 0.5153, 0.8329], ["O", 0.971, 0.4639, 0.9625], ["O", 0.0083, 0.518, 0.6268], ["Si", 0.525, 0.9961, 0.6916], ["O", 0.4654, 0.2299, 0.9166], ["O", 0.7486, 0.8607, 0.819], ["O", 0.0199, 0.6315, 0.6709], ["O", 0.2492, 0.8045, 0.9636], ["P", 0.8089, 0.0303, 0.6941], ["O", 0.1067, 0.7994, 0.8737], ["O", 0.5045, 0.8219, 0.8204], ["O", 0.9116, 0.1386, 0.6716], ["O", 0.1304, 0.4761, 0.683], ["O", 0.9228, 0.8609, 0.8555], ["P", 0.7391, 0.1216, 0.9119], ["P", 0.6053, 0.7687, 0.8336], ["O", 0.0056, 0.2386, 0.9694], ["Si", 0.6182, 0.8452, 0.9349], ["O", 0.4856, 0.8572, 0.6717], ["O", 0.99, 0.9582, 0.7497], ["P", 0.5317, 0.4814, 0.8316], ["Si", 0.3056, 0.3112, 0.792], ["O", 0.3653, 0.2641, 0.9639], ["O", 0.8756, 0.6493, 0.6312], ["O", 0.3739, 0.9647, 0.9189], ["O", 0.1616, 0.2576, 0.6866], ["Si", 0.4873, 0.2009, 0.65], ["O", 0.3561, 0.4855, 0.6686], ["Si", 0.9485, 0.7724, 0.8792], ["O", 0.3061, 0.3263, 0.6252], ["Si", 0.7824, 0.4892, 0.8505], ["O", 0.621, 0.3001, 0.9635], ["P", 0.8811, 0.0148, 0.7495], ["P", 0.9014, 0.5482, 0.7359], ["O", 0.7342, 0.9211, 0.7556], ["Si", 0.0733, 0.0583, 0.7776], ["Si", 0.0738, 0.5844, 0.6989], ["O", 0.8074, 0.1313, 0.6265], ["O", 0.561, 0.0461, 0.8429], ["O", 0.1374, 0.7855, 0.6297], ["O", 0.5193, 0.5849, 0.9682], ["O", 0.0634, 0.2849, 0.6315], ["O", 0.3484, 0.8146, 0.8607], ["O", 0.1808, 0.2615, 0.8144], ["O", 0.0465, 0.9758, 0.9588], ["O", 0.4721, 0.4415, 0.8596], ["O", 0.2218, 0.7015, 0.9098], ["Si", 0.08, 0.2797, 0.8378], ["O", 0.6937, 0.0728, 0.6974], ["O", 0.7626, 0.8845, 0.6888], ["Si", 0.3519, 0.0835, 0.9041], ["O", 0.6241, 0.1313, 0.8951], ["O", 0.6037, 0.7681, 0.8643], ["O", 0.4439, 0.9348, 0.7214], ["O", 0.36, 0.703, 0.6299], ["O", 0.8354, 0.6045, 0.8761], ["O", 0.1961, 0.0471, 0.9095], ["Si", 0.0457, 0.9883, 0.925], ["Si", 0.57, 0.1642, 0.8661], ["O", 0.085, 0.3737, 0.9207], ["O", 0.4571, 0.3236, 0.665], ["O", 0.7499, 0.4933, 0.7369], ["O", 0.2145, 0.488, 0.97], ["O", 0.2885, 0.4601, 0.7189], ["O", 0.9654, 0.0238, 0.6305], ["O", 0.3466, 0.4395, 0.7708], ["O", 0.689, 0.5238, 0.8284], ["O", 0.6407, 0.7143, 0.925], ["O", 0.5353, 0.5307, 0.6318], ["P", 0.4122, 0.4135, 0.6478], ["O", 0.8655, 0.1992, 0.8916], ["Si", 0.1948, 0.721, 0.8772], ["Si", 0.3201, 0.8152, 0.9335], ["Si", 0.0621, 0.3932, 0.9535], ["O", 0.0022, 0.1012, 0.9153], ["O", 0.1039, 0.5666, 0.8641], ["O", 0.1886, 0.4671, 0.8326], ["O", 0.6227, 0.8316, 0.6305], ["P", 0.4297, 0.9009, 0.8333], ["O", 0.4554, 0.366, 0.8083], ["P", 0.4921, 0.8377, 0.6392], ["O", 0.974, 0.1334, 0.7721], ["O", 0.4953, 0.1093, 0.6765], ["O", 0.6775, 0.3242, 0.8584], ["O", 0.9997, 0.6819, 0.7192]]}, "definitions": "The barrier for holes is the channel's valence edge less the insulator's, and that for electrons is the insulator's conduction edge less the channel's. By our own rule, the glass's valence edge passes over one filled level for every 20 anions, which in oxides usually puts it 0.2 to 0.7 eV under the highest, and with nitrogen can put it further. Its conduction edge passes over up to as many empty levels that are spread over fewer than ten atoms.", "run_times": ["r²SCAN and HSE06 on the channel's crystal (4 atoms): 11 s on 16 vCPUs (Intel Xeon).", "melt, quench and vibrations of the glass with PET-MAD, 6 runs (112 atoms): 1,747 to 2,928 s each on 4 vCPUs (AMD EPYC).", "r²SCAN relaxation of the glass in the DFT code, 6 runs (112 atoms): 203 to 771 s each on 16 vCPUs (AMD EPYC, Intel Xeon).", "levels of the glass in the DFT code, once with HSE06 and twice with dielectric-dependent PBE0, 6 runs (112 atoms): 220 to 717 s each on 16 vCPUs (AMD EPYC, Intel Xeon).", "melt and quench of the insulator on the channel with PET-MAD, 10 runs (289 atoms): 1,293 to 3,683 s each on 16 vCPUs (AMD EPYC).", "r²SCAN relaxation of the stack in the DFT code, 10 runs (379 atoms): 334 to 2,213 s each on 16 vCPUs (AMD EPYC, Intel Xeon)."]}